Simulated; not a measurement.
{"formula": "Y5V2O12", "space_group": "C2/m", "property": "band gap", "method": {"name": "HSE06, without phonons or spin–orbit coupling", "program": "dft", "known_error": "In our tests on seven magnetic oxides of Ti or V, HSE06's gap was 0.9 to 2.2 eV wider than the measured one."}, "notes": ["Whether the gap is direct is judged in the zone of the magnetic cell, which is twice as large as the crystal's primitive cell and folds its bands.", "HSE06 can hold up moments and open a false gap in a compound that is really a metal, as many with one d electron or a mixed valence are.", "The remaining notes are on the crystal's structure and ground state.", "r²SCAN+U can choose the wrong magnetic order, or give one to a crystal that really has none.", "A U can give moments to a compound with one d electron that really has none, as it does the metal SrVO₃, and VO₂, whose ions really pair."], "caution": "The crystal's structure or ground state is in some doubt; see the notes after the results.", "structure": {"cell": {"a": 12.128, "b": 5.733, "c": 7.27, "beta": 107.52}, "sites": [["Y", "2a", 0, 0, 0], ["Y", "4i", 0.3068, 0, 0.1421], ["Y", "4i", 0.3113, 0, 0.6699], ["V", "4h", 0, 0.2318, 0.5], ["O", "4i", 0.001, 0, 0.6844], ["O", "4i", 0.4997, 0, 0.323], ["O", "8j", 0.1537, 0.2504, 0.0766], ["O", "8j", 0.1582, 0.2572, 0.5781]], "relaxed_in": "r²SCAN+U (U = 1 eV on V)", "starting_structure": "a calculated one from the Alexandria database"}, "values": {"band_gap_eV": 1.7, "gap_type": "indirect", "least_direct_gap_eV": 1.91, "sizes_of_the_largest_moments_within_atomic_spheres_μB": {"V": 0.42}}, "ground_state": {"method": "r²SCAN+U", "program": "dft", "energy_above_hull_meV_per_atom": 11, "band_gap_eV": 0.91, "magnetic_order": "antiferromagnetic", "kind_of_order_is_decided_in_this_method": false}, "notes_on_the_results": {"notes": ["The remaining notes are on the crystal's structure and ground state.", "The magnetic order is undecided, since the lowest states are too close to rank with confidence.", "The gap depends on the order: in r²SCAN+U and on the same k-points, another state, with a net moment of 1.0 μB per formula unit, has a gap that is 0.13 eV narrower."]}, "run_times": {"this_property": ["HSE06 single point with band energies (38 atoms, 15 k-points, bands at 4 k-points, spin-polarised): 8.8 min on 16 vCPUs (Intel Xeon)."]}}